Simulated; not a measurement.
{"formula": "Li4FeW3O12", "space_group": "P2", "property": "magnetic ground state among collinear orders", "method": {"name": "r²SCAN+U (U = 2.5 eV on Fe and 3 eV on W)", "program": "dft", "known_error": "On oxides and halides with a U in our tests, it told rightly whether a magnet has a net moment or is an antiferromagnet in 158 of 184, missed measured ordered moments by 0.3 μB on average, and gave an order to 10 of 11 that really have none. Its competing phases and elements may have used any of our builds. Put on one zero, their energies agreed within 0.13 meV per atom in nine of ten, but about one magnetic run in fifty ended in another state."}, "notes": ["The moments are spins alone, and a site's is that within a sphere whose radius is about 0.4 of its atom's shortest bond.", "A label such as O1 counts that element's sites, in the structure's order.", "The values with spin–orbit coupling rest on a further run, with no atom moved and the spins started along c. All the others leave it out.", "In our tests on oxides, the gap in r²SCAN with a U missed measured ones by 0.5 eV on average, and was about as often too wide as too narrow."], "caution": "Some of these results are doubtful; see the notes after them.", "structure": {"cell": {"a": 4.934, "b": 8.823, "c": 4.993, "beta": 90.61}, "sites": [["Li", "1a", 0, 0, 0], ["Li", "1b", 0, 0.3509, 0.5], ["Li", "1c", 0.5, 0.8702, 0], ["Li", "1d", 0.5, 0.5083, 0.5], ["Fe", "1a", 0, 0.6025, 0], ["W", "1b", 0, 0.7659, 0.5], ["W", "1c", 0.5, 0.311, 0], ["W", "1d", 0.5, 0.0845, 0.5], ["O", "2e", 0.1912, 0.8071, 0.8095], ["O", "2e", 0.2269, 0.6318, 0.3415], ["O", "2e", 0.2601, 0.9535, 0.3467], ["O", "2e", 0.2643, 0.4397, 0.839], ["O", "2e", 0.2951, 0.2694, 0.3114], ["O", "2e", 0.2968, 0.128, 0.8087]], "relaxed_in": "r²SCAN+U (U = 2.5 eV on Fe and 3 eV on W)", "starting_structure": "a calculated one from the Materials Project"}, "values": {"magnetic_order": "ferromagnetic", "kind_of_order_is_decided_in_this_method": false, "net_moment_μB_per_formula_unit": 4.0, "magnetisation_T": 0.21, "site_moments_μB": {"Fe": 3.43, "O1": 0.04, "O2": 0.04}, "with_spin_orbit": {"sizes_of_spin_moments_μB": {"Fe": 3.43}, "net_spin_moment_μB_per_formula_unit": 4.0}, "without_it_on_the_same_k_points": {"sizes_of_spin_moments_μB": {"Fe": 3.43}, "net_spin_moment_μB_per_formula_unit": 4.0}, "list_of_orders": [{"order": "spins opposed in all of the Fe–Fe pairs at 4.93 Å, none at 4.99 Å and none at 8.82 Å", "energy_meV_per_magnetic_atom": -0.2}, {"order": "spins opposed in all of the Fe–Fe pairs at 4.93 Å, none at 4.99 Å and all at 8.82 Å", "energy_meV_per_magnetic_atom": -0.1}, {"order": "spins opposed in none of the Fe–Fe pairs at 4.93 Å, none at 4.99 Å and all at 8.82 Å", "energy_meV_per_magnetic_atom": 0.0}, {"order": "parallel spins", "energy_meV_per_magnetic_atom": 0}]}, "ground_state": {"method": "r²SCAN+U", "program": "dft", "energy_above_hull_meV_per_atom": 55}, "notes_on_the_results": {"notes": ["By their coarse meshes of k-points, the list's energies can be several meV off.", "The lowest orders that were compared lie within 1 meV per magnetic atom of each other, so in this method the crystal would order only below about 10 K, if at all, unless other pairs of spins couple more strongly.", "The magnetic order is undecided, since the lowest states are too close to rank with confidence. One of them has opposed spins and no net moment, and the values are for another.", "No state is clearly lower than this one, of those found from nine collinear starts. The list's distances and energies, per Fe, are from rougher runs with fewer k-points, on the structure relaxed from parallel spins. With the full k-points, and relaxed only where that promised a gain, the best other state lies 0.1 meV per Fe lower. That is so slight that parallel spins are shown by convention. The gap depends on the order: in r²SCAN+U and on the same k-points, another state, with opposed spins and no net moment, has a gap that is 0.08 eV wider. The list leaves out further states, from 0.0 up.", "The electrons with a U may settle in several states, and this is the lowest that a search found in this cell."]}}